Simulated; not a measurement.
{"formula": "YPdCuGe2", "space_group": "I-4m2", "property": "orbital make-up of the electronic states", "method": {"name": "r²SCAN, with Löwdin's projections of the states", "program": "our DFT code", "known_error": "In our tests on 61 crystals, our DFT code and VASP agreed within 0.05 eV on a centre and 1 point on a share nine times in ten, but another choice of orbitals often changes a share by 10 to 60% of itself, and typically moves a centre by 0.1 eV, or by 0.3 for an early metal's d and 0.7 for a metal's p."}, "notes": ["Our DFT code projects the states on free atoms' orbitals, made orthogonal by Löwdin's method, and our own script averages over energy, so counts and shares are approximate.", "A shell's centre is the mean energy of the middle 80% of its filled states, over all its element's atoms, and its marks are the means around their 10% and 90% points. Its count includes its share of the bonds, so a formally empty shell has one too.", "Energies are from the Fermi level, and states are counted down to −12 eV, or −17 for Y 4d, Ge 4s and Ge 4p. A shell may have gaps between its marks, so its centre is a mean and needn't be a level. Weight in a distant band can pull a mark far out, and the centre too.", "Densities of states are of both spins, and are converged to about 5%, except beside narrow peaks and in dips. Those at the Fermi level are averaged over about 0.1 eV, so beside a steep edge they take in its tail.", "The rest of the states lies in shells that aren't named, such as most elements' outer s, or in no orbital, as between the atoms. Most metals' empty p shells aren't projected on, so their neighbours' counts and shares take in part of that weight.", "The d shell of Y is wide enough to take in part of the neighbours' states, so its weight in the filled states and at the Fermi level can be too high."], "structure": {"cell": {"a": 4.108, "c": 10.349}, "sites": [["Y", "2a", 0, 0, 0], ["Pd", "2c", 0, 0.5, 0.25], ["Cu", "2d", 0, 0.5, 0.75], ["Ge", "4e", 0, 0, 0.3823]], "relaxed_in": "r²SCAN", "starting_structure": "a calculated one from the Open Quantum Materials Database"}, "values": {"filled_shells": {"Y 4d": {"electrons_per_atom": 2.1, "centre_eV": -2.56, "lower_mark_eV": -8.1, "upper_mark_eV": -0.4}, "Pd 4d": {"electrons_per_atom": 9.3, "centre_eV": -3.69, "lower_mark_eV": -5.3, "upper_mark_eV": -1.7}, "Cu 3d": {"electrons_per_atom": 9.7, "centre_eV": -3.3, "lower_mark_eV": -4.3, "upper_mark_eV": -2.2}, "Ge 4s": {"electrons_per_atom": 1.4, "centre_eV": -9.31, "lower_mark_eV": -11.1, "upper_mark_eV": -3.6}, "Ge 4p": {"electrons_per_atom": 3.1, "centre_eV": -3.49, "lower_mark_eV": -6.6, "upper_mark_eV": -0.8}}, "states_at_the_fermi_level_per_eV_per_atom": 0.32, "mean_states_per_eV_per_atom_in_ranges_from_the_fermi_level": {"−1.5 to 0 eV": 0.55, "−0.3 to 0 eV": 0.35, "0 to 0.3 eV": 0.3, "0 to 1.5 eV": 0.24}, "shares_at_the_fermi_level_percent": {"Ge 4p": 35, "Y 4d": 30, "Pd 4d": 14, "Cu 3d": 8, "Ge 4s": 5, "the rest": 9}, "states_at_the_fermi_level_per_eV_per_atom_of_its_element": {"Y 4d": 0.48, "Pd 4d": 0.22, "Cu 3d": 0.12, "Ge 4s": 0.038, "Ge 4p": 0.28}}, "ground_state": {"method": "r²SCAN", "program": "our DFT code", "energy_above_hull_meV_per_atom": 0, "magnetic_order": "none"}, "notes_on_the_results": {"notes": ["Within 1.5 eV of the Fermi level the density of states, per eV and atom and averaged over about 0.1 eV, is highest (0.68) at −1.35 eV. Within 1.5 eV of the Fermi level it is lowest (0.16) at +1.15 eV."]}, "run_times": {"this_property": ["Our DFT code, r²SCAN single point with density of states (5 atoms, 9×9×9 k-mesh, 17×17×17 k-mesh for the density of states): 64 s on 4 vCPUs (AMD EPYC)."]}}